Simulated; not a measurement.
{"material": "amorphous SiO₂/largely crystalline HfO₂ with an oxide layer of 75% B and 25% Ag", "family": "dipole layers between amorphous silica and largely crystalline hafnia", "design": {"dopant": "Ag", "codopant": "B", "share": 75}, "added_cations_1e14_per_cm2": {"Ag": 1.81, "B": 5.44}, "method": "Learned potentials made this structure. NEP89 quenched the two films, and PET-MAD relaxed them, and then, with every mass set to 25 u, melted the middle of the stack at 5000 K, held it at 3200 K for 4.5 ps, cooled it to 1400 K in 9 ps and then to 100 K, and relaxed it. r²SCAN at 500 eV (PAW, Γ point, dipole correction) then relaxed it for up to 12 steps, towards 0.12 eV/Å. Atoms tagged 0 stayed where the potentials put them, and those tagged 2 moved as one body. The undoped stacks' and crystalline oxides' values were calculated beforehand in the DFT code, with the same PAW files. A threshold shift is the vacuum step of a blank, which is the same stack with a layer of HfO₂, less this stack's.", "check_against_measurements": "This method missed its check: for six elements, differences between mean shifts were 0.32 V off, where 0.25 was allowed and predicting no change gives 0.44. That supports a large change's direction, and not its size. The other quantities are unchecked. No measured shift was compared for Ag. No measured shift was compared for B.", "limits": "There is no silicon channel, gate metal or fixed charge, and the layer was put at the interface by hand. The potentials have no explicit long-range electrostatics. PET-MAD's energies favour large dipoles more than r²SCAN's do, so it probably exaggerates differences between layers. The slab's free faces can set its gap. The melt's height is fixed by an assumed volume for each oxide, which the added thickness mostly repeats.", "note": "This is one small glass. Its step scatters from glass to glass by 0.6 to 1.2 V, depending on the layer, so only the mean of many is a prediction. A state's shares are as the DFT code divides it among the atoms, and another division would give other shares.", "zero_of_the_shifts": "The blank only adds HfO₂ to HfO₂, which should shift nothing, yet its vacuum step lies 0.26 ± 0.05 V from that of the stack with no layer, for an unknown cause. So the zero of these shifts is unsure by about that much, and those from the blank were mostly more negative than the measured ones.", "threshold_shift_of_all_cells_V": {"mean": -0.613, "standard_error": 0.095, "cells": 127, "mean_from_the_stack_with_no_layer": -0.352}, "r2SCAN": {"vacuum_step_hafnia_less_silica_eV": -1.018, "slab_gap_eV": 3.748, "highest_filled_state_shares": {"Si": 0.0, "O": 0.44, "Hf": 0.02, "Ag": 0.52, "B": 0.01}, "lowest_empty_state_shares": {"Si": 0.0, "O": 0.44, "Hf": 0.52, "Ag": 0.03, "B": 0.01}, "threshold_shift_V": -0.814, "largest_force_left_eV_per_angstrom": 0.106, "dopants": {"Ag": {"effective_coordination_number": 4.2, "oxygen_bond_angstrom": 2.441, "share_of_its_oxygens_on_Si": 0.5, "share_of_its_oxygens_on_Hf": 0.7}, "B": {"effective_coordination_number": 2.94, "oxygen_bond_angstrom": 1.372, "share_of_its_oxygens_on_Si": 0.17, "share_of_its_oxygens_on_Hf": 0.83}}, "Si_O_Si_bridges": 44, "oxygens_on_one_Si": 8, "O_O_bonds": 0}, "structure_from_the_learned_potentials": {"cell_angstrom": [10.5, 10.5, 29.0], "elements": "Si O O O O Si O Si O O O O O O O O Si O O O O Si Si O Si Si Si Si O O O O O O O O O Si O O O Si Si O O O Si O Si Si Si Si O O Si O O O O O O O Si Si O O Si Si O Si O O Hf O O O Hf O O Hf O Hf Hf Hf O O O Hf Hf Hf O O O O O O O O O O O Hf O Hf Hf O O O Hf Hf O Hf O Hf O O O O O Hf Hf O O O O O Hf O O O O Hf Hf O Hf O O O O O O O Hf Hf O O Ag O O B B B O B Ag O O O B B O O", "tags": "111110011001101000000000011101110111111111001001100110110110101100000001212111111121211212121212122122221121111111212222212221112212211122221222111111111111111111", "positions_angstrom": [[1.386, 9.64, 11.647], [6.11, 3.272, 11.252], [7.759, 9.687, 12.857], [1.552, 8.091, 11.263], [4.057, 0.069, 10.533], [8.188, 0.898, 7.01], [1.486, 5.811, 5.361], [4.123, 0.158, 12.14], [10.473, 6.156, 12.183], [5.612, 6.841, 7.357], [10.018, 4.666, 8.62], [8.55, 3.532, 10.473], [6.064, 2.842, 13.998], [2.063, 1.444, 7.981], [8.821, 9.097, 10.502], [3.98, 1.221, 6.032], [5.26, 0.381, 6.603], [0.76, 6.857, 7.676], [5.217, 0.581, 8.203], [10.128, 4.132, 6.114], [8.543, 2.496, 7.336], [6.962, 6.324, 8.156], [1.515, 7.2, 6.27], [6.756, 0.891, 6.198], [4.861, 9.972, 9.312], [1.378, 6.503, 11.446], [9.568, 2.29, 10.765], [7.109, 6.329, 13.282], [9.312, 0.175, 6.036], [1.923, 3.678, 13.568], [7.407, 5.411, 11.996], [2.529, 6.049, 12.475], [3.102, 7.544, 6.484], [10.446, 9.869, 12.391], [4.28, 1.708, 12.518], [2.623, 10.149, 12.621], [6.268, 9.407, 9.928], [0.473, 2.954, 13.481], [1.458, 10.452, 10.256], [10.354, 1.753, 9.427], [6.696, 5.364, 9.504], [5.258, 3.01, 12.619], [1.259, 4.335, 6.074], [4.125, 8.691, 8.618], [1.478, 5.768, 10.0], [7.865, 5.227, 7.29], [2.407, 1.551, 6.351], [8.601, 6.5, 13.975], [10.027, 5.74, 13.691], [0.943, 5.465, 8.497], [9.067, 4.085, 7.369], [7.742, 9.157, 9.302], [7.085, 7.846, 18.904], [0.387, 9.993, 7.9], [8.924, 10.058, 11.811], [0.184, 2.576, 11.918], [1.448, 0.438, 5.655], [8.658, 1.081, 11.35], [3.843, 9.894, 17.007], [7.754, 7.709, 8.589], [9.877, 4.133, 13.811], [8.077, 10.421, 8.355], [7.185, 4.402, 10.754], [3.014, 4.859, 13.447], [0.643, 8.482, 5.717], [5.111, 9.277, 6.278], [0.287, 9.986, 6.277], [4.492, 8.036, 7.162], [2.027, 2.975, 5.617], [0.948, 0.635, 8.901], [1.867, 4.512, 7.577], [6.24, 4.105, 16.802], [8.428, 9.755, 22.101], [0.519, 3.086, 19.687], [4.548, 9.748, 23.587], [8.071, 2.86, 19.972], [10.319, 1.309, 16.485], [5.878, 10.354, 19.176], [7.489, 1.258, 17.113], [2.158, 8.057, 19.123], [8.676, 6.196, 20.063], [5.405, 8.543, 19.738], [0.594, 0.994, 23.198], [1.835, 5.964, 16.375], [7.313, 1.006, 21.817], [0.632, 6.702, 19.51], [8.426, 9.792, 20.035], [5.845, 1.001, 23.211], [6.76, 4.082, 18.776], [3.186, 6.239, 22.107], [5.371, 5.446, 19.15], [1.739, 9.741, 23.625], [2.931, 1.895, 19.591], [4.548, 6.243, 23.588], [3.269, 6.332, 19.861], [1.74, 6.239, 23.625], [4.356, 7.771, 15.868], [6.993, 6.255, 23.639], [1.743, 2.74, 23.624], [0.459, 4.819, 17.362], [4.598, 4.499, 21.623], [0.596, 7.992, 23.202], [4.594, 0.996, 21.626], [0.595, 4.492, 23.201], [6.016, 2.254, 15.872], [1.783, 7.688, 17.21], [4.551, 2.751, 23.58], [5.846, 2.331, 18.826], [7.702, 1.034, 19.196], [9.464, 8.095, 19.496], [9.622, 1.088, 18.454], [4.219, 0.985, 18.455], [6.685, 0.372, 15.188], [10.232, 4.892, 19.583], [9.841, 1.006, 21.614], [4.345, 7.945, 18.196], [9.845, 8.0, 21.618], [4.598, 7.991, 21.629], [9.798, 9.755, 23.572], [5.845, 4.501, 23.213], [8.431, 6.255, 22.106], [3.574, 5.458, 17.59], [7.316, 8.003, 21.821], [6.994, 2.752, 23.633], [6.991, 9.753, 23.63], [6.093, 5.692, 14.332], [0.956, 1.191, 19.494], [3.413, 9.551, 19.943], [2.067, 0.991, 21.81], [9.799, 6.25, 23.58], [0.654, 9.375, 19.439], [8.429, 2.756, 22.102], [3.184, 9.742, 22.108], [1.477, 1.024, 17.508], [5.257, 5.94, 16.063], [8.962, 7.724, 17.556], [9.843, 4.503, 21.617], [2.072, 7.99, 21.817], [7.316, 4.508, 21.822], [2.068, 4.491, 21.811], [8.78, 4.538, 18.073], [9.801, 2.751, 23.574], [5.847, 7.999, 23.215], [3.184, 2.743, 22.103], [3.312, 5.366, 14.984], [9.573, 3.132, 16.327], [9.473, 8.263, 15.323], [8.997, 10.374, 15.875], [0.511, 1.721, 14.533], [4.174, 8.59, 16.925], [9.734, 4.153, 17.152], [7.612, 7.451, 17.69], [4.314, 4.303, 12.722], [7.723, 0.364, 16.012], [2.774, 0.602, 15.233], [6.457, 7.74, 12.85], [5.337, 9.794, 12.736], [4.283, 1.879, 16.603], [6.514, 9.094, 12.814], [4.053, 5.718, 18.88], [6.871, 6.832, 16.769], [0.556, 6.287, 14.832]]}, "structure_after_r2SCAN": {"cell_angstrom": [10.5, 10.5, 29.0], "elements": "Si O O O O Si O Si O O O O O O O O Si O O O O Si Si O Si Si Si Si O O O O O O O O O Si O O O Si Si O O O Si O Si Si Si Si O O Si O O O O O O O Si Si O O Si Si O Si O O Hf O O O Hf O O Hf O Hf Hf Hf O O O Hf Hf Hf O O O O O O O O O O O Hf O Hf Hf O O O Hf Hf O Hf O Hf O O O O O Hf Hf O O O O O Hf O O O O Hf Hf O Hf O O O O O O O Hf Hf O O Ag O O B B B O B Ag O O O B B O O", "tags": "111110011001101000000000011101110111111111001001100110110110101100000001212111111121211212121212122122221121111111212222212221112212211122221222111111111111111111", "positions_angstrom": [[1.368, 9.683, 11.636], [5.969, 3.252, 11.112], [7.731, 9.723, 12.837], [1.515, 8.181, 11.105], [4.051, 0.087, 10.521], [8.188, 0.898, 7.01], [1.486, 5.811, 5.361], [4.1, 0.171, 12.13], [10.36, 6.316, 11.985], [5.612, 6.841, 7.357], [10.018, 4.666, 8.62], [8.422, 3.472, 10.315], [5.987, 3.124, 13.857], [2.063, 1.444, 7.981], [8.826, 9.113, 10.498], [3.98, 1.221, 6.032], [5.26, 0.381, 6.603], [0.76, 6.857, 7.676], [5.217, 0.581, 8.203], [10.128, 4.132, 6.114], [8.543, 2.496, 7.336], [6.962, 6.324, 8.156], [1.515, 7.2, 6.27], [6.756, 0.891, 6.198], [4.861, 9.972, 9.312], [1.318, 6.609, 11.345], [9.511, 2.305, 10.657], [6.994, 6.42, 13.038], [9.312, 0.175, 6.036], [1.79, 3.829, 13.468], [7.338, 5.305, 11.934], [2.444, 6.206, 12.408], [3.102, 7.544, 6.484], [10.433, 9.871, 12.405], [4.242, 1.72, 12.53], [2.609, 10.147, 12.607], [6.272, 9.425, 9.925], [0.339, 3.134, 13.32], [1.447, 10.568, 10.297], [10.3, 1.736, 9.341], [6.624, 5.369, 9.46], [5.135, 3.087, 12.503], [1.259, 4.335, 6.074], [4.125, 8.691, 8.618], [1.505, 5.782, 9.968], [7.865, 5.227, 7.29], [2.407, 1.551, 6.351], [8.45, 6.646, 13.783], [9.886, 5.919, 13.492], [0.943, 5.465, 8.497], [9.067, 4.085, 7.369], [7.743, 9.158, 9.3], [6.86, 8.346, 18.554], [0.387, 9.993, 7.9], [8.922, 10.078, 11.802], [0.127, 2.73, 11.755], [1.448, 0.438, 5.655], [8.67, 1.096, 11.337], [3.548, 10.269, 16.717], [7.754, 7.709, 8.589], [9.739, 4.312, 13.595], [8.077, 10.421, 8.355], [7.087, 4.351, 10.661], [2.911, 4.976, 13.326], [0.643, 8.482, 5.717], [5.111, 9.277, 6.278], [0.287, 9.986, 6.277], [4.492, 8.036, 7.162], [2.027, 2.975, 5.617], [0.948, 0.635, 8.901], [1.867, 4.512, 7.577], [6.003, 4.542, 16.572], [8.157, 10.225, 21.805], [0.262, 3.555, 19.454], [4.276, 10.218, 23.292], [7.836, 3.325, 19.697], [10.135, 1.633, 16.349], [5.611, 10.803, 18.874], [7.33, 1.722, 16.889], [1.899, 8.508, 18.85], [8.387, 6.641, 19.753], [5.192, 8.987, 19.439], [0.322, 1.464, 22.902], [1.681, 6.326, 16.152], [7.042, 1.476, 21.522], [0.386, 7.152, 19.282], [8.147, 10.23, 19.755], [5.574, 1.471, 22.916], [6.532, 4.539, 18.53], [2.914, 6.709, 21.811], [5.182, 5.959, 18.906], [1.468, 10.211, 23.33], [2.714, 2.453, 19.416], [4.277, 6.713, 23.293], [3.035, 6.798, 19.6], [1.469, 6.708, 23.33], [3.982, 8.082, 15.618], [6.722, 6.725, 23.344], [1.472, 3.21, 23.329], [0.258, 5.258, 17.148], [4.327, 4.969, 21.328], [0.325, 8.462, 22.907], [4.323, 1.466, 21.33], [0.324, 4.961, 22.906], [5.79, 2.616, 15.741], [1.513, 8.056, 16.966], [4.28, 3.221, 23.285], [5.605, 2.783, 18.552], [7.448, 1.487, 18.95], [9.21, 8.554, 19.194], [9.406, 1.514, 18.282], [3.894, 1.421, 18.249], [6.41, 0.68, 15.089], [9.97, 5.36, 19.301], [9.57, 1.476, 21.318], [4.114, 8.372, 17.931], [9.574, 8.47, 21.323], [4.327, 8.461, 21.333], [9.527, 10.225, 23.276], [5.573, 4.971, 22.918], [8.16, 6.725, 21.811], [3.368, 5.857, 17.386], [7.045, 8.473, 21.525], [6.722, 3.222, 23.338], [6.719, 10.222, 23.335], [5.854, 6.019, 14.075], [0.722, 1.68, 19.344], [3.153, 10.062, 19.632], [1.796, 1.461, 21.514], [9.528, 6.719, 23.284], [0.388, 9.803, 19.162], [8.158, 3.226, 21.807], [2.913, 10.212, 21.813], [1.311, 1.445, 17.39], [5.046, 6.315, 15.818], [8.753, 8.135, 17.246], [9.571, 4.973, 21.322], [1.8, 8.46, 21.521], [7.044, 4.978, 21.527], [1.796, 4.961, 21.516], [8.55, 4.942, 17.759], [9.53, 3.221, 23.278], [5.575, 8.468, 22.92], [2.912, 3.213, 21.808], [3.195, 5.526, 14.838], [9.502, 3.481, 16.125], [9.235, 8.596, 14.995], [8.77, 10.728, 15.71], [0.322, 1.902, 14.366], [3.876, 8.966, 16.644], [9.566, 4.544, 16.91], [7.391, 7.923, 17.349], [4.135, 4.342, 12.531], [7.507, 0.735, 15.827], [2.495, 0.936, 15.033], [6.498, 7.789, 12.337], [5.316, 9.799, 12.7], [4.026, 2.287, 16.392], [6.497, 9.12, 12.616], [3.847, 6.183, 18.646], [6.632, 7.336, 16.418], [0.416, 6.511, 14.593]]}, "run_times": ["melt and quench of 2 cells with the learned potential PET-MAD, 64 runs (162 atoms): 2,825 to 5,617 s each on 4 vCPUs (AMD EPYC, Intel Xeon).", "r²SCAN relaxation, 127 runs (162 atoms): 125 to 1,172 s each on 16 vCPUs (AMD EPYC, Intel Xeon).", "HSE06 single point, 4 runs (162 atoms): 470 to 717 s each on 16 vCPUs (AMD EPYC, Intel Xeon)."]}